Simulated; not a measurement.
{"formula": "Au3Zn4", "space_group": "R-3m", "property": "relaxed structure and formation energy", "method": {"name": "r²SCAN", "program": "our DFT code", "known_error": "On alloys and other crystals with few anions or none in our tests, it missed measured formation enthalpies by 0.05 eV per atom and volumes by 1.5% on average. Its competing phases and elements may have used any of our builds. Put on one zero, their energies agreed within 0.13 meV per atom in nine of ten, but about one magnetic run in fifty ended in another state."}, "notes": ["A learned potential took the relaxation's first steps, and DFT finished it. No distortion of lower symmetry was looked for, except any that an order of spins or orbitals brings, so the crystal may be unstable against one.", "The values with spin–orbit coupling rest on a further run, with no atom moved. All the others leave it out. In our tests on six compounds, our DFT code and VASP differed by 0.01 eV per atom on average in the coupling's effect on the formation energy.", "The hull is built from a list of measured and predicted phases of these elements, in the same method. Most of those were relaxed by a learned potential and then loosely by DFT, which in a few left the potential's cell as it was.", "In our tests the cohesive energies of 22 transition metals missed by 0.4 eV per atom on average, and a compound carries its elements' errors in proportion.", "The states at the Fermi level are averaged over about 0.1 eV.", "A label such as Au1 counts that element's sites, in the structure's order.", "The formation energy is relative to fcc Au and hcp Zn."], "values": {"formation_energy_eV_per_atom": -0.209, "energy_above_hull_meV_per_atom": 8, "cohesive_energy_eV_per_atom": 2.52, "band_gap_eV": 0.0, "states_at_fermi_level_per_eV_per_atom": 0.26, "unenhanced_sommerfeld_coefficient_mJ_per_K2_per_mol_of_atoms": 0.62, "density_g_per_cm3": 12.12, "volume_Å3_per_atom": 16.69, "magnetic_order": "none", "formation_energy_with_spin_orbit_eV_per_atom": -0.221, "band_gap_with_spin_orbit_eV": 0.0, "states_at_fermi_level_with_spin_orbit_per_eV_per_atom": 0.27, "dimensions_of_bonding": 3, "is_polar": false, "nearest_neighbours_Å": {"Au–Zn": 2.54}, "neighbours": {"Au1": "8 Zn (6 at 2.71 and 2 at 2.72 Å) and 6 Au at 3.10 Å", "Au2": "8 Zn at 2.54 to 2.81 Å and 3 Au at 3.10 Å", "Zn1": "5 Au (1 at 2.54, 3 at 2.68 and 1 at 2.72 Å) and 6 Zn (3 at 3.00 and 3 at 3.05 Å)", "Zn2": "7 Au (3 at 2.65, 3 at 2.71 and 1 at 2.81 Å) and 3 Zn at 3.05 Å"}, "lowest_mixture_of_other_formulas": [{"formula": "AuZn", "space_group": "P2_13", "share_of_atoms": 0.714, "formation_energy_eV_per_atom": -0.232, "structure_is_by_analogy": true}, {"formula": "AuZn3", "space_group": "Pm-3n", "share_of_atoms": 0.286, "formation_energy_eV_per_atom": -0.18, "structure_is_from": "the Materials Project"}], "energy_above_that_mixture_meV_per_atom": 8}, "structure": {"cell": {"a": 4.368, "c": 21.203}, "sites": [["Au", "3a", 0, 0, 0], ["Au", "6c", 0, 0, 0.2481], ["Zn", "6c", 0, 0, 0.1282], ["Zn", "6c", 0, 0, 0.3807]], "relaxed_in": "r²SCAN", "before_relaxation": {"source": "a calculated one from the Alexandria database", "space_group": "R-3m", "cell": {"a": 4.455, "c": 21.225}, "sites": [["Au", "3a", 0, 0, 0], ["Au", "6c", 0, 0, 0.2487], ["Zn", "6c", 0, 0, 0.1281], ["Zn", "6c", 0, 0, 0.3823]]}}, "notes_on_the_results": {"notes": ["The AuZn in the mixture lies 10 meV per atom below a measured form, which is in space group Pm-3m (COD 1510322).", "Another structure of this formula, one from Alexandria in space group I4/mmm, lies 9 meV per atom above the crystal.", "No lower state came from starting with parallel spins."]}, "run_times": {"relaxation_and_ground_state": ["The learned potential PET-MAD, first guess at the structure, which DFT may not use (7 atoms): 12 s on 4 vCPUs (AMD EPYC).", "Our DFT code, r²SCAN single point, 5 runs (7 atoms): from 6 s (256 k-points, light settings) to 11 s (864 k-points) on 4 vCPUs (AMD EPYC), summing to 40 s.", "Our DFT code, r²SCAN relaxation (7 atoms, 392 k-points, 5 steps): 11 s on 4 vCPUs (AMD EPYC).", "Our DFT code, r²SCAN single point with band energies (7 atoms, 392 k-points, bands at 213 k-points): 18 s on 4 vCPUs (AMD EPYC).", "Our DFT code, r²SCAN single point with density of states (7 atoms, 196 k-points, 1,568-point k-mesh for the density of states): 10 s on 4 vCPUs (AMD EPYC).", "Our DFT code, r²SCAN+SOC single point with density of states (7 atoms, 196 k-points, 1,568-point k-mesh for the density of states): 16 s on 16 vCPUs (AMD EPYC).", "Together these used 10 vCPU-minutes."]}}